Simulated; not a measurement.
{"formula": "Ag2AlSnS4", "space_group": "I-4", "property": "plasma frequency and Fermi velocity", "method": {"name": "r²SCAN", "program": "The DFT code and BoltzTraP2 26.3.1", "known_error": "In our tests on 28 metals, its plasma frequencies missed the measured ones by 13% in the median and were mostly too high, most of all in the magnets Fe and FeSn, at 1.7 and 2.6 times the measured."}, "notes": ["BoltzTraP2 interpolated the bands from 476 irreducible k-points. The sums over the Fermi surface are at 300 K, without spin–orbit coupling. The plasma frequency is Drude's, unscreened. All electrons are taken to have one mean free path λ, which isn't calculated. Correlations that make electrons heavier are left out.", "These are the figures of the magnetic order that is given, and can change much with that order."], "caution": "Some of these results are doubtful; see the notes after them.", "values": {"plasma_frequency_eV": 0.76, "rms_fermi_velocity_1e5_m_per_s": 1.94, "resistivity_times_mean_free_path_1e-16_ohm_m2": 202, "lowest_plasma_frequency_eV": 0.7, "highest_plasma_frequency_eV": 0.78, "resistivity_times_mean_free_path_along_best_axis_1e-16_ohm_m2": 190, "resistivity_times_mean_free_path_along_worst_axis_1e-16_ohm_m2": 228, "spin_polarisation_of_current_percent": -49}, "structure": {"cell": {"a": 5.819, "c": 11.239}, "sites": [["Ag", "2a", 0, 0, 0], ["Ag", "2c", 0, 0.5, 0.25], ["Al", "2b", 0, 0, 0.5], ["Sn", "2d", 0, 0.5, 0.75], ["S", "8g", 0.2233, 0.2317, 0.3867]], "relaxed_in": "r²SCAN", "starting_structure": "a calculated one from the Alexandria database"}, "ground_state": {"method": "r²SCAN", "program": "dft", "energy_above_hull_meV_per_atom": 99, "magnetic_order": "ferromagnetic", "kind_of_order_is_decided_in_this_method": false}, "notes_on_the_results": {"notes": ["The plasma frequency is 0.78 eV in the ab plane and 0.70 along c, with a root mean square of 0.76.", "The resistivity times λ is 190 × 10⁻¹⁶ Ω m² in the ab plane and 228 along c, with a harmonic mean of 202.", "The mean plasma frequency is 0.38 eV for the majority spin and 0.66 eV for the minority spin, which add in squares. In these sums the two spins have 0.10 and 0.04 states per eV and atom, with root-mean-square velocities of 1.14 and 3.22 × 10⁵ m/s. With one relaxation time, the current's spin polarisation is 49%, in favour of the minority spin.", "In this method it has few carriers, whose number rests on a slight overlap of the bands, so these figures are only rough.", "The remaining notes are on the crystal's structure and ground state.", "The magnetic order is undecided, since a rougher run with opposed spins, which are slight within the atomic spheres, ended near or below parallel spins and wasn't followed up. DFT often gives a metal weak moments that the real one lacks, so this one's may not be real."]}, "run_times": {"this_property": ["r²SCAN single point with band energies, 5 runs (8 atoms, 432 k-points, spin-polarised): from 22 s (bands at 67 k-points) to 44 s (bands at 320 k-points) on 16 vCPUs (AMD EPYC), summing to 2.8 min.", "BoltzTraP2, band interpolation and Boltzmann transport, 3 runs (8 atoms, 2 bands): from 2 s (67 irreducible k-points) to 3 s (476 irreducible k-points) on 4 vCPUs (AMD EPYC), summing to 8 s.", "Together these used 45 vCPU-minutes."]}}